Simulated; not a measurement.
{"formula": "C8H9F8N4NiP", "space_group": "P4/nmm", "property": "relaxed structure and formation energy", "method": {"name": "r²SCAN+rVV10", "program": "dft", "known_error": "On molecular and organic crystals with hydrogen in our tests, none with a Hubbard U, it put 14 formation energies 0.1 eV per atom below their measured enthalpies, and made volumes 5% too small, on average. Its competing phases and elements may have used any of our builds. Put on one zero, their energies agreed within 0.13 meV per atom in nine of ten, but about one magnetic run in fifty ended in another state."}, "notes": ["A learned potential took the relaxation's first steps, and DFT finished it. No distortion of lower symmetry was looked for, except any that an order of spins or orbitals brings, so the crystal may be unstable against one.", "The hull is built from a list of measured and predicted phases of these elements, in the same method. Most of those were relaxed by a learned potential and then loosely by DFT, which in a few left the potential's cell as it was.", "In our tests the cohesive energies of 22 transition metals missed by 0.4 eV per atom on average, and a compound carries its elements' errors in proportion.", "The formation energy leaves out zero-point energy, which matters with so much hydrogen.", "An organic compound can lie far above the hull and still keep, since its bonds change only over high barriers.", "The groups are judged by their atoms' distances, and leave out bonds to metals.", "A label such as H1 counts that element's sites, in the structure's order.", "Our list of phases has no other structure of this formula, so none was compared.", "Its gap is called direct or indirect in the zone of the magnetic cell, which is twice as large as the crystal's primitive cell and folds its bands.", "Without a U, the gap in r²SCAN+rVV10 of a compound with moments on an open d shell can be several times too narrow.", "r²SCAN+rVV10 can choose the wrong magnetic order, or give one to a crystal that really has none."], "structure": {"origin_choice": 2, "cell": {"a": 9.747, "c": 6.296}, "sites": [["Ni", "2a", 0.75, 0.25, 0], ["C", "16k", 0.0246, 0.5756, 0.1723], ["P", "2c", 0.25, 0.25, 0.4012], ["N", "8g", 0.1005, 0.8995, 0], ["H", "2b", 0.75, 0.25, 0.5], ["H", "16k", 0.0442, 0.6357, 0.3131], ["F", "2c", 0.25, 0.25, 0.1462], ["F", "2c", 0.25, 0.25, 0.6578], ["F", "4f", 0.75, 0.25, 0.3216], ["F", "8i", 0.25, 0.0832, 0.4023]], "relaxed_in": "r²SCAN+rVV10", "before_relaxation": {"source": "a measured one from the Crystallography Open Database", "space_group": "P4/nmm", "origin_choice": 2, "cell": {"a": 9.92, "c": 6.343}, "sites": [["Ni", "2a", 0.75, 0.25, 0], ["C", "16k", 0.0273, 0.5748, 0.1674], ["P", "2c", 0.25, 0.25, 0.391], ["N", "8g", 0.0995, 0.9005, 0], ["H", "2b", 0.75, 0.25, 0.5], ["H", "16k", 0.0485, 0.6275, 0.2902], ["F", "2c", 0.25, 0.25, 0.1471], ["F", "2c", 0.25, 0.25, 0.6401], ["F", "4f", 0.75, 0.25, 0.3258], ["F", "8i", 0.25, 0.0904, 0.4015]]}}, "values": {"formation_energy_eV_per_atom": -0.913, "energy_above_hull_meV_per_atom": 182, "cohesive_energy_eV_per_atom": 4.7, "band_gap_eV": 2.16, "gap_is_direct": true, "least_direct_gap_eV": 2.16, "density_g_per_cm3": 2.24, "volume_Å3_per_atom": 9.65, "magnetic_order": "antiferromagnetic", "kind_of_order_is_decided_in_this_method": true, "net_moment_μB_per_formula_unit": 0.0, "covalent_groups_of_non_metals_per_formula_unit": {"C4H4N2": 2, "PF6": 1, "FH": 1}, "dimensions_of_bonding": 3, "is_polar": false, "nearest_neighbours_Å": {"C–H": 1.08, "H–F": 1.12, "C–N": 1.33, "P–F": 1.61, "Ni–F": 2.02}, "neighbours": {"Ni": "2 F at 2.02 Å and 4 N at 2.06 Å [NiF₂N₄ octahedron]", "C": "1 H at 1.08 Å, 1 N at 1.33 Å and 1 C at 1.38 Å (N–C–C 121°)", "P": "6 F (1 at 1.61, 1 at 1.62 and 4 at 1.63 Å)", "N": "2 C at 1.33 Å (117° apart) and 1 Ni at 2.06 Å", "H1": "2 F at 1.12 Å (180° apart)", "H2": "1 C at 1.08 Å", "F1, F2 and F4": "1 P at 1.61 to 1.63 Å", "F3": "1 H at 1.12 Å and 1 Ni at 2.02 Å"}, "lowest_mixture_of_other_formulas": [{"formula": "NH4NiF3", "space_group": "I4/mcm", "share_of_atoms": 0.29, "formation_energy_eV_per_atom": -1.419, "structure_is_from": "our own calculations"}, {"formula": "PNH3F5", "space_group": "P2_1/c", "share_of_atoms": 0.287, "formation_energy_eV_per_atom": -1.989, "structure_is_from": "the Materials Project"}, {"formula": "C", "share_of_atoms": 0.258}, {"formula": "NH4F", "space_group": "P-43m", "share_of_atoms": 0.107, "formation_energy_eV_per_atom": -0.962, "structure_is_from": "our own calculations"}, {"formula": "N2", "space_group": "P4_2/mnm", "share_of_atoms": 0.043, "formation_energy_eV_per_atom": -0.047, "structure_is_from": "the Materials Project"}, {"formula": "PN2H", "space_group": "P2_12_12_1", "share_of_atoms": 0.014, "formation_energy_eV_per_atom": -0.521, "structure_is_from": "the Materials Project"}], "energy_above_that_mixture_meV_per_atom": 182}, "measured": ["Measured at 300 K: a = 9.920 Å and c = 6.343 Å (Manson et al., Dalton transactions, 2012; COD 7019260). The relaxed volume is 4.2% smaller. In the measured cell, the relaxed fractional coordinates put every atom but H within 0.12 Å of its measured place, and every H within 0.18 Å. A measured place of H is often rough, above all where it was found with X-rays, which hardly see H and put it too near the atom that it is bonded to. One P atom's 6 nearest F in the measured crystal lie at a mean of 1.58 Å, and in the relaxed one the same atoms lie at a mean of 1.62 Å. Either the calculation or the measurement may be at fault, since published coordinates are often much less sure than the cell."], "notes_on_the_results": {"notes": ["The formation energy is relative to ferromagnetic fcc Ni, graphite, black P (measured enthalpies usually start from red P or else from white P, which lies higher), N₂ molecules, H₂ molecules and F₂ molecules.", "The NH₄F in the mixture lies 11 meV per atom below a measured form, which is in space group P6_3mc (COD 2107259)."]}, "run_times": {"relaxation_and_ground_state": ["The learned potential PET-OMat, first guess at the structure, which DFT may not use (62 atoms): 13 s on 4 vCPUs (AMD EPYC).", "r²SCAN+rVV10 single point, 7 runs (spin-polarised): from 12 s (62 atoms, 16 k-points, light settings) to 33 s (124 atoms, 8 k-points, light settings) on 16 vCPUs (AMD EPYC), summing to 2.1 min.", "r²SCAN+rVV10 single point (62 atoms, 16 k-points, light settings): 17 s on 4 vCPUs (AMD EPYC).", "r²SCAN+rVV10 relaxation, 3 runs (spin-polarised): from 24 s (62 atoms, 72 k-points, 2 steps) to 47 s (124 atoms, 36 k-points, 2 steps) on 16 vCPUs (AMD EPYC), summing to 1.7 min.", "r²SCAN+rVV10 single point with band energies, 2 runs (124 atoms, 36 k-points, spin-polarised): 2.8 min (bands at 15 k-points) and 4.4 min (bands at 31 k-points) on 16 vCPUs (AMD EPYC).", "Together these used 3.0 vCPU-hours."]}}